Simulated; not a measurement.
{"material": "amorphous Hf₃₇Ti₂₉Si₁₇Y₁₇ oxide", "family": "amorphous high-κ oxides", "design": {"base": "Hf", "second": "Si", "second_percent": 17, "third": "Y", "third_percent": 17, "fourth": "Ti", "fourth_percent": 29, "nitrogen": 0}, "nominal_atomic_percent": {"Hf": 12.69, "O": 65.69, "Si": 5.83, "Ti": 9.95, "Y": 5.83}, "method": "One cell of this glass, which learned potentials quenched from the melt and DFT then relaxed. One cell's values scatter about the glass's. Springs kept the hot anions from pairing. So fast a quench leaves more disorder than a real glass has, and the composition may really crystallise or unmix. VASP then calculated the cells in r²SCAN+rVV10 at one k-point, without spin. A cell counts as relaxed if no force is over 0.15 eV/Å. A learned potential proposes how the ions follow a strain or a field, and directions in which it slides are pinned. That can leave one cell's modulus a fifth too high. The moduli are Voigt's averages, an upper bound. Neighbours are counted within 1.32 times the cation's usual distance to its three nearest anions, and their means are over the cations. The mean bond length averages each kind of bond's median. The formation energy is from the elements' crystals and molecules, whose runs had their own cutoff and k-meshes, with no correction. The electrons' responses are plain r²SCAN's. The spectrum is of independent electrons on a finer mesh, with the empty bands raised by HSE06's shift. Tauc's line is fitted where α is 30,000 to 200,000 per cm, and no gap is given where it ends well below the cells' lowest transitions. The index is at 633 nm, from ε∞ in a finite field, with that spectrum's dispersion.", "check_against_measurements": {"summary": "Against measurements on dense films and bulk glasses of oxides and oxynitrides, this method's mean error, and its root-mean-square error in a change, were: density 1% low and 5% (45 cases); Young's modulus 18% low and 21% (29 cases); index 1% high and 3% (34 cases); dielectric constant κ 3% low and 37% (76 cases); Tauc gap 13% low and 23% (31 cases, and 1 with no value). Over amorphous materials of all sorts, they were 1% high and 2% for 50 bond lengths, and 1% high and 13% for 53 coordination numbers. No formation energy or thermal conductivity was compared.", "properties": {"density": {"bar": "met", "least_change_taken_as_resolved": "12%"}, "Young's modulus": {"bar": "missed, with an error in a change of 21% (23% among films), against a bar of 11% and 64% for predicting no change", "least_change_taken_as_resolved": "26%"}, "refractive index": {"bar": "missed, with an error in a change of 4.1% among films, against a bar of 3.5% and 19% for predicting no change", "least_change_taken_as_resolved": "7%"}, "dielectric constant κ": {"bar": "missed, with an error in a change of 37% (45% among films), against a bar of 15% and 90% for predicting no change", "least_change_taken_as_resolved": "57%"}, "Tauc gap": {"bar": "missed, with an error in a change of 23%, against a bar of 9% and 39% for predicting no change", "least_change_taken_as_resolved": "26%"}, "mean bond length": {"bar": "missed, with an error in a change of 2.7% among films, against a bar of 2% and 22% for predicting no change", "least_change_taken_as_resolved": "4%"}, "mean coordination number": {"bar": "missed, with an error in a change of 13% (15% among films), against a bar of 10% and 69% for predicting no change", "least_change_taken_as_resolved": "17%"}}}, "atoms_in_the_cell": {"Hf": 13, "O": 67, "Si": 6, "Ti": 10, "Y": 6}, "density_g_per_cm3": 5.845, "youngs_modulus_gpa": 109.371, "mean_coordination": 5.714, "mean_bond_length_angstrom": 2.032, "formation_energy_ev_per_atom": -3.497, "static_dielectric_constant": 16.057, "refractive_index": 2.03, "tauc_gap_ev": 4.34, "bulk_modulus_gpa": 88.667, "shear_modulus_gpa": 42.247, "electronic_dielectric_constant": 3.974, "hse06_gap_between_levels_at_gamma_ev": 4.31, "failures": [], "structure_from_the_learned_potential": {"cubic_cell_side_angstrom": 10.931, "positions_angstrom": {"Hf": [[2.807, 10.083, 1.605], [5.537, 8.537, 3.696], [10.693, 3.024, 9.005], [0.477, 9.045, 10.218], [9.771, 1.513, 5.363], [2.963, 6.718, 4.996], [3.351, 6.609, 1.218], [0.743, 9.011, 6.978], [0.361, 7.44, 2.324], [0.817, 4.642, 0.65], [1.799, 1.791, 6.625], [4.305, 3.057, 0.824], [3.079, 10.311, 4.995]], "O": [[7.527, 8.329, 4.135], [2.021, 8.491, 5.454], [3.745, 4.819, 4.448], [2.854, 3.488, 7.03], [8.265, 5.771, 9.436], [3.601, 1.922, 10.093], [6.585, 3.789, 7.26], [4.885, 9.65, 5.666], [8.398, 4.159, 1.897], [3.574, 8.485, 0.598], [2.124, 0.134, 3.32], [1.493, 8.335, 8.663], [3.598, 9.106, 3.316], [7.709, 6.498, 6.291], [2.188, 5.966, 6.642], [3.644, 5.258, 8.758], [10.7, 2.323, 6.987], [6.899, 1.923, 9.857], [5.284, 9.068, 9.067], [9.481, 1.863, 10.312], [7.628, 9.533, 6.316], [1.412, 6.683, 0.591], [9.988, 7.648, 10.381], [0.864, 1.961, 4.759], [10.169, 4.369, 10.477], [5.902, 2.14, 4.649], [10.49, 9.883, 8.595], [5.635, 1.326, 7.516], [10.366, 5.801, 1.819], [1.116, 2.666, 10.8], [7.304, 7.658, 10.825], [3.482, 1.327, 5.551], [1.824, 10.906, 10.724], [4.846, 6.62, 10.662], [10.083, 10.344, 6.149], [9.698, 10.19, 0.303], [0.991, 9.089, 1.343], [5.959, 10.614, 3.452], [9.135, 2.99, 4.144], [2.97, 4.675, 0.689], [6.025, 6.113, 8.309], [1.406, 1.561, 8.653], [8.815, 0.034, 4.054], [1.117, 4.524, 8.71], [10.021, 7.848, 5.97], [0.483, 3.65, 2.482], [5.894, 1.933, 1.467], [2.865, 2.243, 1.997], [9.635, 5.252, 6.965], [4.832, 7.214, 5.365], [1.836, 10.67, 6.655], [8.021, 0.169, 8.662], [5.928, 8.886, 1.722], [6.326, 4.767, 4.397], [8.24, 8.246, 8.465], [5.614, 4.199, 10.295], [8.655, 3.448, 8.477], [10.843, 0.956, 2.25], [4.769, 6.66, 2.844], [8.07, 0.638, 1.621], [8.115, 1.477, 6.45], [2.026, 6.742, 3.131], [4.415, 0.026, 0.827], [10.024, 8.906, 3.147], [5.196, 4.246, 2.21], [9.699, 5.854, 4.334], [6.703, 10.339, 10.808]], "Si": [[8.516, 7.346, 9.817], [2.023, 1.489, 10.152], [5.065, 5.179, 3.523], [2.391, 4.866, 7.818], [5.069, 5.496, 9.483], [9.305, 6.35, 5.832]], "Ti": [[8.403, 0.471, 10.583], [9.762, 4.439, 3.071], [9.636, 10.623, 2.172], [8.848, 9.866, 7.711], [5.676, 8.458, 10.81], [1.361, 1.89, 2.938], [6.112, 10.929, 1.656], [8.952, 9.201, 4.749], [7.853, 5.129, 7.695], [7.269, 2.15, 7.992]], "Y": [[6.352, 0.337, 5.556], [6.991, 2.968, 3.11], [6.084, 7.984, 7.101], [8.011, 3.816, 10.677], [4.85, 3.369, 5.917], [5.215, 0.379, 9.498]]}}, "structure_relaxed_by_dft": {"cubic_cell_side_angstrom": 10.911, "positions_angstrom": {"Hf": [[2.801, 10.098, 1.606], [5.511, 8.53, 3.681], [10.638, 3.005, 8.989], [0.558, 8.924, 10.214], [9.756, 1.509, 5.33], [2.926, 6.686, 4.994], [3.335, 6.631, 1.217], [0.78, 8.961, 6.98], [0.347, 7.432, 2.329], [0.811, 4.663, 0.569], [1.766, 1.775, 6.62], [4.306, 3.067, 0.814], [3.064, 10.294, 4.979]], "O": [[7.487, 8.321, 4.162], [2.005, 8.476, 5.405], [3.73, 4.805, 4.455], [2.779, 3.488, 7.048], [8.243, 5.743, 9.41], [3.578, 1.937, 10.06], [6.544, 3.768, 7.256], [4.886, 9.63, 5.614], [8.374, 4.181, 1.892], [3.576, 8.508, 0.585], [2.126, 0.158, 3.316], [1.596, 8.281, 8.643], [3.581, 9.096, 3.295], [7.72, 6.485, 6.294], [2.107, 5.959, 6.646], [3.633, 5.272, 8.726], [10.661, 2.322, 6.968], [6.868, 1.89, 9.805], [5.303, 9.054, 9.038], [9.462, 1.847, 10.303], [7.631, 9.527, 6.329], [1.402, 6.75, 0.546], [9.98, 7.601, 10.369], [0.854, 1.956, 4.748], [10.093, 4.335, 10.465], [5.863, 2.143, 4.641], [10.52, 9.762, 8.598], [5.627, 1.283, 7.477], [10.38, 5.784, 1.778], [1.099, 2.653, 10.806], [7.303, 7.628, 10.846], [3.457, 1.333, 5.556], [1.836, 10.87, 10.691], [4.835, 6.62, 10.646], [10.082, 10.321, 6.146], [9.691, 10.137, 0.306], [0.989, 9.104, 1.387], [5.935, 10.614, 3.422], [9.132, 2.996, 4.112], [2.967, 4.694, 0.687], [6.015, 6.107, 8.285], [1.359, 1.553, 8.642], [8.779, 0.029, 4.062], [1.111, 4.547, 8.818], [10.015, 7.822, 6.002], [0.489, 3.647, 2.439], [5.955, 1.984, 1.422], [2.873, 2.249, 1.993], [9.616, 5.181, 6.928], [4.787, 7.197, 5.357], [1.836, 10.635, 6.657], [8.105, 0.19, 8.634], [5.915, 8.9, 1.707], [6.329, 4.785, 4.407], [8.217, 8.225, 8.472], [5.586, 4.196, 10.269], [8.617, 3.423, 8.465], [10.823, 0.957, 2.257], [4.764, 6.654, 2.837], [8.081, 0.612, 1.616], [8.097, 1.508, 6.398], [2.021, 6.722, 3.109], [4.413, 0.089, 0.834], [9.992, 8.883, 3.157], [5.172, 4.227, 2.236], [9.725, 5.872, 4.31], [6.693, 10.329, 10.769]], "Si": [[8.497, 7.313, 9.811], [2.001, 1.487, 10.134], [5.055, 5.181, 3.537], [2.343, 4.874, 7.84], [5.053, 5.503, 9.458], [9.31, 6.322, 5.824]], "Ti": [[8.408, 0.435, 10.562], [9.76, 4.441, 3.034], [9.641, 10.579, 2.158], [8.88, 9.82, 7.705], [5.677, 8.444, 10.794], [1.356, 1.92, 2.926], [6.112, 0.032, 1.636], [8.935, 9.187, 4.76], [7.82, 5.101, 7.677], [7.256, 2.13, 7.96]], "Y": [[6.366, 0.332, 5.511], [6.989, 2.994, 3.137], [6.079, 7.987, 7.079], [7.946, 3.769, 10.676], [4.793, 3.325, 5.937], [5.176, 0.379, 9.461]]}}, "run_times": ["melt and quench on the learned potential PET-MAD-S 1.6 (with VASP's single points, to correct its pressure), 6 runs (99 to 102 atoms): 5,572 to 12,157 s each on 4 vCPUs (AMD EPYC).", "r²SCAN+rVV10 relaxation in VASP, 6 runs (99 to 102 atoms): 360 to 5,003 s each on 16 vCPUs (AMD EPYC).", "r²SCAN response to a field in VASP, 4 runs (102 atoms): 1,474 to 2,103 s each on 16 vCPUs (AMD EPYC).", "r²SCAN+rVV10 force constants in VASP, 4 runs (102 atoms): 378 to 915 s each on 16 vCPUs (AMD EPYC).", "r²SCAN+rVV10 elastic constants in VASP, 6 runs (99 to 102 atoms): 601 to 1,769 s each on 16 vCPUs (AMD EPYC).", "HSE06 levels in VASP, 4 runs (102 atoms): 335 to 439 s each on 16 vCPUs (AMD EPYC).", "r²SCAN optical spectrum in VASP, 4 runs (102 atoms): 791 to 1,376 s each on 16 vCPUs (AMD EPYC)."]}